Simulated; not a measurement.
{"formula": "BeS", "space_group": "P6_3mc", "property": "electric field gradients and quadrupole couplings", "method": {"name": "r²SCAN", "program": "dft", "known_error": "In our tests on 74 crystals, 83 quadrupole couplings of various elements lay typically 10% from the measured ones, and within 25% four times in five, though small ones can be far off."}, "notes": ["The gradients are for atoms at rest. Vzz is the tensor's principal value of largest size. A coupling is the size of eQVzz/h, for the isotope's tabulated quadrupole moment Q (Stone, IAEA, INDC(NDS)-0833, 2021).", "The remaining notes are on the crystal's structure and ground state.", "The gap in r²SCAN is typically 20 to 30% too narrow, by our tests."], "structure": {"cell": {"a": 3.434, "c": 5.661}, "sites": [["Be", "2b", "1/3", "2/3", 0], ["S", "2b", "1/3", "2/3", 0.374]], "relaxed_in": "r²SCAN", "starting_structure": "a calculated one from the Alexandria database"}, "values": {"sites": {"Be": {"Vzz_1e21_V_per_m2": 0.01, "asymmetry": 0.0, "isotope": "9Be", "quadrupole_coupling_size_MHz": 0.013, "highest_NQR_line_MHz": 0.006}, "S": {"Vzz_1e21_V_per_m2": 0.44, "asymmetry": 0.0, "Vzz_axis": "along c (towards a neighbouring Be)", "isotope": "33S", "quadrupole_coupling_size_MHz": 0.736, "highest_NQR_line_MHz": 0.368}}}, "ground_state": {"method": "r²SCAN", "program": "dft", "energy_above_hull_meV_per_atom": 8, "magnetic_order": "none"}, "notes_on_the_results": {"notes": ["By Löwdin's projections, S's p orbital along the axis of Vzz holds 1.49 electrons, and the two across it 1.49 each on average. These counts move charge from anions to cations, so they compare only between sites with like neighbours, and to about 0.03 electron. In our tests an imbalance of under 0.2 electron followed the gradient poorly.", "The remaining notes are on the crystal's structure and ground state.", "The crystal lies 8 meV per atom above another structure of this formula, a measured one (COD 9008836) in space group F-43m."]}, "run_times": {"this_property": ["r²SCAN single point with electric field gradients (4 atoms, 847 k-points): 3 s on 4 vCPUs (AMD EPYC).", "r²SCAN single point (4 atoms, 847 k-points): 4 s on 4 vCPUs (AMD EPYC).", "Together these used 28 vCPU-seconds."]}}